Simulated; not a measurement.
{"formula": "Ba3Ni4In4", "space_group": "I-43m", "property": "Bader charges", "method": {"name": "r²SCAN, with Bader's analysis of the density", "program": "our DFT code", "known_error": "In our tests on over 100 crystals, our DFT code's and VASP's mean charges of an element differed by 0.01 e in the median, and by about 0.3 e at most, in perchlorates, where our DFT code's match a calculation with all the electrons."}, "notes": ["A Bader charge is not an oxidation state: in a salt it's usually smaller, and in an alloy it also counts how the atoms share the space.", "Our own script averages the atoms' charges, and gives any maximum of the density on a bond between two like atoms of a non-metal or metalloid to those atoms.", "Electrons between the atoms, as in an electride, count as an atom's unless the density has a maximum there."], "structure": {"cell": {"a": 8.108}, "sites": [["Ba", "6b", 0, 0.5, 0.5], ["Ni", "8c", 0.1088, 0.1088, 0.1088], ["In", "8c", 0.297, 0.297, 0.297]], "relaxed_in": "r²SCAN", "starting_structure": "a calculated one from the Alexandria database"}, "values": {"mean_charges_e": {"Ba": 1.1, "Ni": -0.47, "In": -0.36}, "mean_basin_volumes_Å3": {"Ba": 27.6, "Ni": 17.1, "In": 28.8}}, "ground_state": {"method": "r²SCAN", "program": "our DFT code", "energy_above_hull_meV_per_atom": 114, "magnetic_order": "none"}, "run_times": {"this_property": ["Our DFT code, r²SCAN single point with Bader charges (11 atoms, 7×7×7 k-mesh): 34 s on 4 vCPUs (AMD EPYC)."]}}